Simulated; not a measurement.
{"formula": "La2Co3", "space_group": "Fdd2", "property": "plasma frequency and Fermi velocity", "method": {"name": "r²SCAN", "program": "The DFT code and BoltzTraP2 26.3.1", "known_error": "In our tests on 28 metals, its plasma frequencies missed the measured ones by 13% in the median and were mostly too high, most of all in the magnets Fe and FeSn, at 1.7 and 2.6 times the measured."}, "notes": ["BoltzTraP2 interpolated the bands from 1323 irreducible k-points. The sums over the Fermi surface are at 300 K, without spin–orbit coupling. The plasma frequency is Drude's, unscreened. All electrons are taken to have one mean free path λ, which isn't calculated. Correlations that make electrons heavier are left out.", "These are the figures of the magnetic order that is given, and can change much with that order.", "The remaining notes are on the crystal's structure and ground state.", "r²SCAN puts the magnetic metals Cr, Fe and Co too low in energy beside many of their compounds, so one that has been made can seem unstable, most of all where that element is among its competing phases.", "r²SCAN can give a metal moments that are too large, or that the real one lacks, and can choose the wrong order."], "caution": "The crystal's structure or ground state is in some doubt; see the notes after the results.", "values": {"plasma_frequency_eV": 1.53, "rms_fermi_velocity_1e5_m_per_s": 2.08, "resistivity_times_mean_free_path_1e-16_ohm_m2": 50.2, "lowest_plasma_frequency_eV": 1.43, "highest_plasma_frequency_eV": 1.67, "resistivity_times_mean_free_path_along_best_axis_1e-16_ohm_m2": 45.9, "resistivity_times_mean_free_path_along_worst_axis_1e-16_ohm_m2": 53.2, "spin_polarisation_of_current_percent": 91}, "structure": {"cell": {"a": 10.235, "b": 14.105, "c": 5.594}, "sites": [["La", "16b", 0.0842, 0.2065, 0], ["Co", "8a", 0, 0, 0.274], ["Co", "16b", 0.0967, 0.1287, 0.4664]], "relaxed_in": "r²SCAN", "starting_structure": "a calculated one from the Alexandria database"}, "ground_state": {"method": "r²SCAN", "program": "dft", "energy_above_hull_meV_per_atom": 112, "magnetic_order": "ferromagnetic"}, "notes_on_the_results": {"notes": ["The plasma frequency is 1.67 eV along a, 1.49 along b and 1.43 along c, with a root mean square of 1.53.", "The resistivity times λ is 45.9 × 10⁻¹⁶ Ω m² along a, 52.0 along c and 53.2 along b, with a harmonic mean of 50.2.", "The mean plasma frequency is 1.50 eV for the majority spin and 0.33 eV for the minority spin, which add in squares. In these sums the two spins have 0.31 and 0.11 states per eV and atom, with root-mean-square velocities of 2.35 and 0.90 × 10⁵ m/s. With one relaxation time, the current's spin polarisation is 91%, in favour of the majority spin.", "The remaining notes are on the crystal's structure and ground state.", "Another structure of this formula, a measured one (COD 1524411) in space group Cmce, lies 74 meV per atom below the crystal."]}, "run_times": {"this_property": ["r²SCAN single point with band energies, 9 runs (10 atoms, 480 k-points, spin-polarised): from 59 s (bands at 195 k-points) to 3.1 min (bands at 441 k-points) on 16 vCPUs, summing to 21 min.", "BoltzTraP2, band interpolation and Boltzmann transport, 4 runs (10 atoms, 15 bands): from 4 s (90 irreducible k-points) to 12 s (1,323 irreducible k-points) on 4 vCPUs (Intel Xeon), summing to 25 s.", "Together these used 5.7 vCPU-hours."]}}